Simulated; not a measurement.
{"formula": "CaLa2BiN", "space_group": "P4/mmm", "property": "orbital make-up of the electronic states", "method": {"name": "r²SCAN+rVV10, with Löwdin's projections of the states", "program": "our DFT code", "known_error": "In our tests on 61 crystals, our DFT code and VASP agreed within 0.05 eV on a centre and 1 point on a share nine times in ten, but another choice of orbitals often changes a share by 10 to 60% of itself, and typically moves a centre by 0.1 eV, or by 0.3 for an early metal's d and 0.7 for a metal's p."}, "notes": ["Our DFT code projects the states on free atoms' orbitals, made orthogonal by Löwdin's method, and our own script averages over energy, so counts and shares are approximate.", "A shell's centre is the mean energy of the middle 80% of its filled states, over all its element's atoms, and its marks are the means around their 10% and 90% points. Its count includes its share of the bonds, so a formally empty shell has one too.", "What a shell has below the lowest energy that is counted, as in the 2s bands of N, O and F, is left out, so its count can be short.", "Energies are from the Fermi level, and states are counted down to −12 eV, or −17 for Bi 6s. A shell may have gaps between its marks, so its centre is a mean and needn't be a level. Weight in a distant band can pull a mark far out, and the centre too.", "Densities of states are of both spins, and are converged to about 5%, except beside narrow peaks and in dips. Those at the Fermi level are averaged over about 0.1 eV, so beside a steep edge they take in its tail.", "The rest of the states lies in shells that aren't named, such as most elements' outer s, or in no orbital, as between the atoms. Most metals' empty p shells aren't projected on, so their neighbours' counts and shares take in part of that weight.", "The empty d shell of Ca is projected on for the shares, and not for the counts.", "The d shells of Ca and La are wide enough to take in part of the neighbours' states, so their weight in the filled states and at the Fermi level can be too high.", "The f shell of La is empty in the free atom, so its count is mixed in from other states, and its weight in the filled states and at the Fermi level depends much on the projection.", "These states are calculated without spin–orbit coupling, which would split Bi 6p."], "structure": {"cell": {"a": 5.078, "c": 4.945}, "sites": [["Ca", "1a", 0, 0, 0], ["La", "2e", 0, 0.5, 0.5], ["Bi", "1c", 0.5, 0.5, 0], ["N", "1b", 0, 0, 0.5]], "relaxed_in": "r²SCAN+rVV10", "starting_structure": "a calculated one from the Alexandria database"}, "values": {"filled_shells": {"La 5d": {"electrons_per_atom": 2.1, "centre_eV": -2.45, "lower_mark_eV": -5.2, "upper_mark_eV": -0.2}, "La 4f": {"electrons_per_atom": 0.2, "centre_eV": -2.28, "lower_mark_eV": -3.9, "upper_mark_eV": -0.2}, "Bi 6s": {"electrons_per_atom": 1.6, "centre_eV": -11.49, "lower_mark_eV": -11.6, "upper_mark_eV": -11.4}, "Bi 6p": {"electrons_per_atom": 3.8, "centre_eV": -3.12, "lower_mark_eV": -4.0, "upper_mark_eV": -2.5}, "N 2p": {"electrons_per_atom": 4.1, "centre_eV": -3.41, "lower_mark_eV": -4.4, "upper_mark_eV": -2.3}}, "states_at_the_fermi_level_per_eV_per_atom": 0.64, "mean_states_per_eV_per_atom_in_ranges_from_the_fermi_level": {"−1.5 to 0 eV": 0.27, "−0.3 to 0 eV": 0.55, "0 to 0.3 eV": 0.76, "0 to 1.5 eV": 1.14}, "shares_at_the_fermi_level_percent": {"La 5d": 63, "Ca 3d": 17, "La 4f": 8, "Bi 6p": 3, "N 2p": 2, "Bi 6s": 1, "the rest": 6}, "states_at_the_fermi_level_per_eV_per_atom_of_its_element": {"Ca 3d": 0.56, "La 5d": 1.01, "La 4f": 0.13, "Bi 6s": 0.019, "Bi 6p": 0.092, "N 2p": 0.05}}, "ground_state": {"method": "r²SCAN+rVV10", "program": "our DFT code", "energy_above_hull_meV_per_atom": 72, "magnetic_order": "none"}, "notes_on_the_results": {"notes": ["Within 1.5 eV of the Fermi level the density of states, per eV and atom and averaged over about 0.1 eV, is highest (1.50) at +1.35 eV. Within 1.5 eV of the Fermi level it is lowest (0.022) at the lower end of that range."]}, "run_times": {"this_property": ["Our DFT code, r²SCAN+rVV10 single point with density of states, 2 runs (5 atoms, 7×7×7 k-mesh, 13×13×13 k-mesh for the density of states): 22 to 23 s each on 4 vCPUs (AMD EPYC).", "Of these, the runs added for the analysis of the shells (methods run: r²SCAN+rVV10) used 88 vCPU-seconds.", "Of these, the runs added for the analysis of the Fermi level (methods run: r²SCAN+rVV10) used 92 vCPU-seconds.", "A calculation may also rest on runs that weren't added for it."]}}